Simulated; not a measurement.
{"formula": "Ga(IO3)3", "space_group": "P6_3", "property": "point defect", "of": {"defect": "Mg on Ga's site"}, "method": {"name": "r²SCAN supercell at one k-point, searched from several starting structures in PBEsol, relaxed in VASP, given its energies by single points in our DFT code, corrected for its size, and set against HSE06's band edges", "program": "VASP 6.6.1 for the supercells' structures, with our DFT code for their energies, our DFT code for the band edges and the permittivity, and pydefect 0.10.1 for the correction", "known_error": "Twenty-four acceptors' levels were 0.26 eV from measured ones on average, and mostly too deep, and localised holes were up to 0.8 eV too deep; formation energies were 0.5 eV off for Schottky and Frenkel pairs, nearly all in halides, and a like calculation of neutral oxygen vacancies was 0.8 eV off. All those tests but the oxygen vacancies' had VASP's energies for the supercells, and not our DFT code's. The cells weren't relaxed again in our DFT code, which would usually change the energies only slightly. A capture's relaxation and emission peak are more sensitive to that."}, "notes": ["Charges from +1 to −1 were calculated, in a supercell of 78 atoms whose images lie 10.6 Å apart. There, at one mean-value k-point, away from Γ, VASP relaxed ten defect structures with PBEsol, and then, with r²SCAN, the best at each charge that the defect held. A relaxation stops, often at its first step in the second functional, once it is predicted to gain under 4 meV more in the first or 8 meV in the second, and that gain is counted. One that runs out of steps may have up to 50 meV left. The size correction (after Kumagai and Oba) uses a static permittivity of 6.7 to 8.8 by axis.", "This Mg has no valence electron left to give once the defect's charge is −1, so at +1 the further holes are on the host's atoms. Only the nearest neighbours are listed, so longer bonds may be left out. HSE06 often makes so wide a gap too narrow, by a few tenths of an eV or, in the widest, by over 2 eV, so levels may lie further from one edge or both than is given, and one just inside the true gap may be missed. The edges' error also passes into the formation energies of charged states, and of those with a shallow or localised carrier.", "The remaining notes are on the crystal's structure and ground state.", "The gap in r²SCAN is typically 20 to 30% too narrow, by our tests."], "caution": "Some of these results are doubtful; see the notes after them.", "values": {"host_band_gap_eV": 4.91, "stable_charges": [1, 0, -1], "transition_levels": [{"charges": "+1/0", "above_valence_band_eV": null, "below_conduction_band_eV": null}, {"charges": "0/-1", "above_valence_band_eV": 1.29, "below_conduction_band_eV": 3.61, "kind": "hole localised at the defect"}], "formation_energy_with_fermi_level_at_valence_band_top_eV": {"+1": null, "0": 1.5, "-1": 2.79}, "formation_energy_with_fermi_level_in_mid_gap_eV": 0.34, "growth_for_these_energies": {"chemical_potentials_from_elements_at_0_K_eV": {"Mg": -6.89, "Ga": -5.22}, "in_equilibrium_with": ["solid Ga₂O₃ from the Materials Project", "solid Mg(IO₃)₂ from the Materials Project"]}, "unpaired_electrons": {"+1": null, "0": 1, "-1": 0}, "capture_of_a_carrier": {"charge_before": 0, "captures": "electron", "zero_phonon_line_eV": 3.61, "relaxation_energy_eV": 1.47, "mean_phonon_energy_meV": 44, "huang_rhys_factor": 33.5, "classical_barrier_to_nonradiative_capture_eV": 0.78, "emission_peak_if_radiative_eV": 2.14, "emission_width_at_300_K_eV": 0.72}}, "structure": {"cell": {"a": 9.128, "c": 5.308}, "sites": [["Ga", "2b", "1/3", "2/3", 0], ["I", "6c", 0.0226, 0.3364, 0.642], ["O", "6c", 0.0482, 0.2207, 0.8928], ["O", "6c", 0.127, 0.5498, 0.7894], ["O", "6c", 0.1915, 0.7128, 0.2283]], "relaxed_in": "r²SCAN", "starting_structure": "a measured one from the Crystallography Open Database"}, "ground_state": {"method": "r²SCAN", "program": "our DFT code", "energy_above_hull_meV_per_atom": 0, "magnetic_order": "none"}, "notes_on_the_results": {"notes": ["Aligned by the mean electrostatic potential, HSE06's valence-band top lies 0.66 eV below r²SCAN's, and its conduction-band bottom 0.31 eV above r²SCAN's, whose gap is 3.93 eV with the supercell's settings. These values leave out spin–orbit coupling, which narrows the ground state's gap by 0.06 eV. Unless it is said below, a deep level stays put while those edges move, so its depth changes by that edge's shift.", "The formation energies and levels are from single points in our DFT code with r²SCAN, at the same k-point, on the structures that VASP relaxed: the perfect cell's and the defect's at charges of +1, 0 and −1, and also as the trapped hole distorts it. The elements' energies are our DFT code's too, as the chemical potentials are. The structures, the spins, the orbitals that decide which states count and the relaxation that follows a capture are VASP's. So are r²SCAN's own gap and band edges above, and the energy by which the perfect crystal traps a carrier, which therefore compares only roughly with the energies here.", "The level (+1/0) isn't settled, since if the localised hole comes out too deep, it comes out too near the valence band. At the level (0/−1) the hole is localised on a pair of O that were 2.77 Å apart. Its energy is taken from the orbital that it empties, in the distorted cell with that orbital filled, since r²SCAN would spread it out, and moves with the valence-band top from r²SCAN to HSE06.", "At a charge of −1, it has 6 O at 2.05 Å, where Ga had 6 O at 1.97 Å. At a charge of +1, it has 6 O at 1.97 to 2.34 Å, where Ga had 6 O at 1.97 Å, and lies 0.3 Å off the site, and one O atom has moved 1.7 Å off its site, and two O have formed a bond of 1.44 Å. At a charge of 0 the defect has the localised hole. It is shared by two O, which close from 2.77 to 2.39 Å and hold 54% and 40% of its orbital.", "By these energies the crystal can't form from I₂ and O₂ at 1000 K and 1 bar (−1.06 eV for I and −1.10 eV for O), so the growth that needs the least of those gases is taken, whether or not it is the best.", "At a charge of 0 the defect can capture an electron from the conduction-band bottom, which frees 3.61 eV. The atoms then move, by 6.3 amu^½ Å in mass-weighted distance, and give 1.47 eV to phonons, so the emission peaks at 2.14 eV. Of that relaxation, 0.27 eV is the correction for the cell's size, mostly for the ions' polarisation beyond it. The motion and its forces are only those within the cell. By the forces that set off that motion, the phonons' mean energy is 44 meV, and so the Huang–Rhys factor is 33. That makes the band 0.60 eV wide at half its height in the cold, and 0.72 eV at 300 K. The two states' parabolas cross 0.78 eV up, which is the classical barrier to capture without light. Any error in HSE06's gap passes into these energies. Stiff modes rule the phonons' mean energy, so the Huang–Rhys factor is a lower bound. The electron is taken from its band's edge, though by this method it first traps itself in this crystal, by 0.92 eV, which would lower the zero-phonon line by as much. In our tests in GaN, this method's emission peaks were 0.15 to 0.9 eV too low.", "By this method a hole also traps itself in the perfect crystal, by 0.68 eV, so no more than the rest of its depth binds it to the defect.", "With the Fermi level less than 2.11 eV below the conduction-band bottom its energy is below zero, so it would form until it had pushed the Fermi level back.", "With two or more holes, this defect may have a lower structure than the search found, since two O atoms can then bond, and not every pair was tried. So the values that this is likeliest to change aren't given, and the others are for the structures that were found."]}, "run_times": {"this_property": ["Our DFT code, r²SCAN single point (26 atoms, 45 k-points): 16 s on 4 vCPUs (AMD EPYC).", "Our DFT code, HSE06 single point with band energies (26 atoms, 16 k-points, bands at 2 k-points): 63 s on 16 vCPUs (AMD EPYC).", "Our DFT code, r²SCAN single point with band energies (26 atoms, 96 k-points, bands at 4 k-points): 23 s on 4 vCPUs (AMD EPYC).", "Our DFT code, r²SCAN DFPT Γ-point phonons, permittivity and Born charges with their ground state (26 atoms, 45 k-points, further k-points of its own for the field's response): 76 s on 16 vCPUs (AMD EPYC).", "pydefect, finite-size charge corrections, 17 runs: 2 to 3 s each on 4 vCPUs, summing to 38 s.", "Our DFT code, r²SCAN single point, 5 runs (78 atoms, 1 k-point): from 24 s to 2.0 min (spin-polarised) on 4 vCPUs (Intel Xeon), summing to 5.7 min.", "Our DFT code, r²SCAN single point with band energies (26 atoms, 96 k-points, bands at 13 k-points): 68 s on 4 vCPUs (Intel Xeon).", "Its runs, timed or not, include those on the perfect crystal, and any on an element, but not those behind its hull of competing phases."]}}